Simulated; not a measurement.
{"formula": "Te", "space_group": "Pm-3m", "property": "plasma frequency and Fermi velocity", "method": {"name": "r²SCAN+rVV10", "program": "The DFT code and BoltzTraP2 26.3.1", "known_error": "In our tests on 28 metals, its plasma frequencies missed the measured ones by 13% in the median and were mostly too high, most of all in the magnets Fe and FeSn, at 1.7 and 2.6 times the measured."}, "notes": ["BoltzTraP2 interpolated the bands from 231 irreducible k-points. The sums over the Fermi surface are at 300 K, without spin–orbit coupling. The plasma frequency is Drude's, unscreened. All electrons are taken to have one mean free path λ, which isn't calculated. Correlations that make electrons heavier are left out."], "values": {"plasma_frequency_eV": 10.93, "rms_fermi_velocity_1e5_m_per_s": 16.4, "resistivity_times_mean_free_path_1e-16_ohm_m2": 6.79}, "structure": {"cell": {"a": 3.172}, "sites": [["Te", "1a", 0, 0, 0]], "relaxed_in": "r²SCAN+rVV10", "starting_structure": "a calculated one from the Alexandria database"}, "ground_state": {"method": "r²SCAN+rVV10", "program": "dft", "energy_above_hull_meV_per_atom": 67, "magnetic_order": "none"}, "notes_on_the_results": {"notes": ["On their own k-mesh, these sums have 0.54 states per eV and atom at the Fermi level.", "The remaining notes are on the crystal's structure and ground state.", "The crystal lies 67 meV per atom above another structure of this formula, a measured one (COD 9008580) in space group P3_221, whose strongest bonds, judged by their lengths, form chains."]}, "run_times": {"this_property": ["r²SCAN+rVV10 single point with band energies, 3 runs (1 atom, 1,372 k-points): from 5 s (bands at 110 k-points) to 6 s (bands at 320 k-points) on 4 vCPUs (AMD EPYC), summing to 16 s.", "BoltzTraP2, band interpolation and Boltzmann transport, 2 runs (1 atom, 3 bands): 7 s (110 irreducible k-points) and 7 s (231 irreducible k-points) on 4 vCPUs (AMD EPYC).", "Together these used 2.0 vCPU-minutes."]}}